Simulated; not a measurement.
{"formula": "GdUTe6", "space_group": "Amm2", "property": "magnetic ground state among collinear orders", "method": {"name": "r²SCAN+rVV10", "program": "dft", "known_error": "On compounds of Ce, Yb and the actinides in our tests, it told rightly whether a magnet has a net moment or is an antiferromagnet in 29 of 41, and gave moments to 30 of 43 that have no magnetic order."}, "notes": ["The moments are spins alone, and a site's is that within a sphere whose radius is about 0.4 of its atom's shortest bond.", "A label such as Te3 counts that element's sites, in the structure's order.", "The values with spin–orbit coupling rest on a further run, with no atom moved and the spins started along c. All the others leave it out. A small change in an actinide's spin doesn't show that the coupling matters little.", "The polarisation is averaged over about 0.1 eV.", "A partly filled 5f shell has several states in r²SCAN, and a calculation can end in one that is up to 0.1 eV per atom above the lowest, with another gap and another ranking of the magnetic orders. In our tests, r²SCAN's volumes for metals with moments on uranium ran from 4% too small to 7% too large.", "The moments on uranium are the spins alone, without the orbital moment, which opposes the spin and is usually as large or larger. The real moments on uranium, and their order, may be quite different, and in many such metals they vanish.", "DFT can miss strong correlation in the 5f bands of uranium, so the real states at the Fermi level may be quite different.", "r²SCAN+rVV10 can give a metal moments that are too large, or that the real one lacks, and can choose the wrong order."], "caution": "Some of these results are doubtful; see the notes after them.", "values": {"magnetic_order": "ferrimagnetic", "kind_of_order_is_decided_in_this_method": false, "net_moment_μB_per_formula_unit": 2.64, "magnetisation_T": 0.13, "site_moments_μB": {"Gd": [7.07, -7.07], "U": 2.56, "Te3": -0.06}, "spin_polarisation_at_fermi_level_percent": 39, "with_spin_orbit": {"sizes_of_spin_moments_μB": {"Gd": 7.04, "U": 2.39}, "net_spin_moment_μB_per_formula_unit": 2.4}, "without_it_on_the_same_k_points": {"sizes_of_spin_moments_μB": {"Gd": 7.07, "U": 2.55}, "net_spin_moment_μB_per_formula_unit": 2.57}, "list_of_orders": [{"order": "spins opposed in none of the U–U pairs at 4.35 Å, none at 6.16 Å, none of the Gd–Gd pairs at 4.35 Å, none of the Gd–U pairs at 5.20 Å and all at 8.95 Å", "energy_meV_per_magnetic_atom": -0.5}, {"order": "parallel spins", "energy_meV_per_magnetic_atom": 0}, {"order": "spins opposed in none of the U–U pairs at 4.35 Å, none at 6.16 Å, none of the Gd–Gd pairs at 4.35 Å, all of the Gd–U pairs at 5.20 Å and none at 8.95 Å", "energy_meV_per_magnetic_atom": 2.9}, {"order": "spins opposed in half of the U–U pairs at 4.35 Å, all at 6.16 Å, half of the Gd–Gd pairs at 4.35 Å, half of the Gd–U pairs at 5.20 Å and half at 8.95 Å", "energy_meV_per_magnetic_atom": 9.2}, {"order": "the ground state's order (spins opposed in none of the U–U pairs at 4.35 Å, none at 6.16 Å, half of the Gd–Gd pairs at 4.35 Å, half of the Gd–U pairs at 5.20 Å and half at 8.95 Å)", "energy_meV_per_magnetic_atom": 9.3}, {"order": "Gd opposed to U (spins opposed in none of the U–U pairs at 4.35 Å, none at 6.16 Å, none of the Gd–Gd pairs at 4.35 Å, all of the Gd–U pairs at 5.20 Å and all at 8.95 Å)", "energy_meV_per_magnetic_atom": 11.6}]}, "structure": {"cell": {"a": 4.377, "b": 4.333, "c": 25.724}, "sites": [["Gd", "2a", 0, 0, 0], ["U", "2b", 0.5, 0, 0.3369], ["Te", "2a", 0, 0, 0.2409], ["Te", "2a", 0, 0, 0.5961], ["Te", "2a", 0, 0, 0.8737], ["Te", "2b", 0.5, 0, 0.0963], ["Te", "2b", 0.5, 0, 0.4633], ["Te", "2b", 0.5, 0, 0.7409]], "relaxed_in": "r²SCAN+rVV10", "starting_structure": "a calculated one, made by putting other elements into a structure from the Materials Project or the Crystallography Open Database and relaxing it with the learned potential PET-OMat"}, "ground_state": {"method": "r²SCAN+rVV10", "program": "dft", "energy_above_hull_meV_per_atom": 0}, "notes_on_the_results": {"notes": ["By their coarse meshes of k-points, the list's energies can be several meV off.", "The magnetic order is undecided, since the lowest states are too close to rank with confidence. One of them has opposed spins and no net moment, and the values are for another. Gd spins are parallel out to 4.33 Å, and opposed in all of the Gd–Gd pairs at 4.38 Å and in all at 6.16 Å. The pairs of U spins that Te bridges at over 140° are U–Te–U at 6.16 Å (146°).", "This is the lowest state found from 13 collinear starts. The list's distances and energies, per Gd or U atom, are from rougher runs with fewer k-points, on the structure relaxed from parallel spins. With the two compared states relaxed and with the full k-points, this state lies 1.6 meV per Gd or U atom below parallel spins. The order that is lowest in the list ends 1.3 meV per Gd or U atom above this one. The list leaves out further states, from +9.2 up."]}}